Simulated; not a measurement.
{"formula": "SrNb2O6", "space_group": "C2/m", "property": "core-level binding energy in X-ray photoemission", "of": {"line": "Sr 3d5/2"}, "method": {"name": "HSE06 without the valence electrons' spin–orbit coupling, with a core electron taken out of one atom in a supercell of 54 atoms, and the valence electrons relaxed (ΔSCF)", "program": "dft", "known_error": "In our tests without moments, this calculation in HSE06 put 15 measured lines of elements past Ti too low by 0.4 to 2.8 eV, so only differences between one element's crystals should be set against measurements."}, "notes": ["The hole leaves the supercell charged. The DFT code adds 0.58 eV for its periodic images, with the electrons' permittivity of 3.4 to 4.1 that it gives in r²SCAN.", "Counted from the valence band's top, an energy tells as much of that top as of the atom's charge, and a spectrum that is counted from the Fermi level would lie higher.", "The energies are the calculation's own, with no measured line to set their scale. In the supercell, the DFT code's search for a lower state of the electrons was off. Satellites, vibrations and surfaces are left out.", "The remaining notes are on the crystal's structure and ground state.", "In a wide-gap oxide of Ti, V, Nb, Ta, Mo or W, the gap in r²SCAN is typically 0 to 15% below the measured edge of absorption, by our tests."], "values": {"binding_energy_from_the_valence_band_top_eV": 128.73, "counted_from": "the valence band's top"}, "structure": {"cell": {"a": 9.989, "b": 3.868, "c": 7.539, "beta": 114.58}, "sites": [["Sr", "2a", 0, 0, 0], ["Nb", "4i", 0.1776, 0, 0.6214], ["O", "4i", 0.0153, 0, 0.6775], ["O", "4i", 0.3, 0, 0.4342], ["O", "4i", 0.3266, 0, 0.8626]], "relaxed_in": "r²SCAN", "starting_structure": "a calculated one from the Alexandria database"}, "ground_state": {"method": "r²SCAN", "program": "dft", "energy_above_hull_meV_per_atom": 23, "magnetic_order": "none"}, "notes_on_the_results": {"notes": ["The same calculation in plain r²SCAN gives 130.83 eV. Part of that difference is the core's own, and alike in all of the element's crystals.", "The remaining notes are on the crystal's structure and ground state.", "The crystal lies 23 meV per atom above another structure of this formula, a measured one (COD 1530911) in space group P2_1/c."]}, "run_times": {"this_property": ["HSE06 single point (9 atoms, 54 k-points): 8 s on 16 vCPUs (AMD EPYC).", "r²SCAN DFPT permittivity and Born charges with their ground state (9 atoms, 72 k-points, further k-points of its own for the field's response): 11 s on 16 vCPUs (AMD EPYC).", "pydefect, image-charge correction: 2 s on 4 vCPUs (AMD EPYC).", "HSE06 ΔSCF core-level binding energy from a ground state and a spin-polarised core-hole run (54 atoms, 9 k-points): 15 min on 16 vCPUs (AMD EPYC).", "r²SCAN single point (9 atoms, 54 k-points): 5 s on 4 vCPUs (AMD EPYC).", "r²SCAN ΔSCF core-level binding energy from a ground state and a spin-polarised core-hole run (54 atoms, 9 k-points): 34 s on 16 vCPUs (AMD EPYC).", "Together these used 4.3 vCPU-hours."]}}